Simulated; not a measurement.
{"formula": "EuZn2As2", "space_group": "P-3m1", "property": "Mössbauer parameters", "of": {"nucleus": "151Eu"}, "method": {"name": "r²SCAN", "program": "dft", "known_error": "In our tests its isomer shifts missed 26 measured ones by 1.3 mm/s on average, of a range of 14."}, "notes": ["The parameters are for atoms at rest. Velocities are for the γ ray of 21.54 keV. The coupling is eQVzz, for the ground level's tabulated quadrupole moment Q of +903 mb (Stone, IAEA, INDC(NDS)-0833, 2021).", "The isomer shift is against EuF₃, from the density at the nucleus by a straight line that is fitted to the measured shifts of 26 sites. It spreads the shifts of Eu(II) about half as widely again as they are measured. For Eu(III) it has held only in oxides and a fluoride. Beside Cl and Br, r²SCAN left that ion partly divalent, and its shift 4 mm/s too low. We haven't compared this nucleus's calculated couplings with measured ones.", "Spin–orbit coupling is left out, which can move the gradients at and beside Eu. In our tests it moved some heavy elements' by next to nothing, and Bi's in Bi₂Se₃ by over half.", "The gradients are those of the magnetic state, whose order, uneven filling of the orbitals or slight distortion can give a site a gradient or an asymmetry that the structure's symmetry forbids.", "In a metal, Eu that is really trivalent or of intermediate valence can come out too nearly divalent, with a shift that is several mm/s too low.", "The remaining notes are on the crystal's structure and ground state.", "r²SCAN can make the volume of a compound of divalent Eu 5% too small.", "r²SCAN can choose the wrong magnetic order in a metal."], "caution": "The crystal's structure or ground state is in some doubt; see the notes after the results.", "structure": {"cell": {"a": 4.205, "c": 7.07}, "sites": [["Eu", "1a", 0, 0, 0], ["Zn", "2d", "1/3", "2/3", 0.3673], ["As", "2d", "1/3", "2/3", 0.7334]], "relaxed_in": "r²SCAN", "starting_structure": "a calculated one from the Materials Project"}, "values": {"sites": {"Eu": {"isomer_shift_mm_per_s": -10.9, "quadrupole_coupling_mm_per_s": -0.88, "Vzz_1e21_V_per_m2": -0.7, "asymmetry": 0, "Vzz_axis": "along c"}}}, "ground_state": {"method": "r²SCAN", "program": "dft", "energy_above_hull_meV_per_atom": 0, "magnetic_order": "ferromagnetic", "kind_of_order_is_decided_in_this_method": false}, "notes_on_the_results": {"notes": ["No hyperfine field is given, since in our tests at Eu and Gd its contact part was 3 to 8 times the whole measured field.", "The remaining notes are on the crystal's structure and ground state.", "Learned potentials relaxed some other structures of this formula and put them higher, and DFT didn't calculate them, so one may still be lower.", "The magnetic order is undecided, since the lowest states are too close to rank with confidence.", "r²SCAN puts europium's filled 4f states too high, which often closes a gap, and then makes its magnetic order unreliable. In that functional the crystal's electrons nearly fill whole bands, so the real one may well be a semiconductor."]}, "run_times": {"this_property": ["r²SCAN single point with electric field gradients, 2 runs (5 atoms, spin-polarised): 22 s (2,025 k-points) and 43 s (4,356 k-points) on 16 vCPUs (AMD EPYC)."]}}